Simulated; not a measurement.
{"formula": "Fe2TaSn", "space_group": "Fm-3m", "property": "orbital make-up of the electronic states", "method": {"name": "r²SCAN, with Löwdin's projections of the states", "program": "our DFT code", "known_error": "In our tests on 61 crystals, our DFT code and VASP agreed within 0.05 eV on a centre and 1 point on a share nine times in ten, but another choice of orbitals often changes a share by 10 to 60% of itself, and typically moves a centre by 0.1 eV, or by 0.3 for an early metal's d and 0.7 for a metal's p."}, "notes": ["Our DFT code projects the states on free atoms' orbitals, made orthogonal by Löwdin's method, and our own script averages over energy, so counts and shares are approximate.", "A shell's centre is the mean energy of the middle 80% of its filled states, over all its element's atoms, and its marks are the means around their 10% and 90% points. Its count includes its share of the bonds, so a formally empty shell has one too.", "Energies are from the Fermi level, and states are counted down to −12 eV, or −17 for Ta 5d, Sn 5s and Sn 5p. A shell may have gaps between its marks, so its centre is a mean and needn't be a level. Weight in a distant band can pull a mark far out, and the centre too.", "Densities of states are of both spins, and are converged to about 5%, except beside narrow peaks and in dips. Those at the Fermi level are averaged over about 0.1 eV, so beside a steep edge they take in its tail.", "The rest of the states lies in shells that aren't named, such as most elements' outer s, or in no orbital, as between the atoms. Most metals' empty p shells aren't projected on, so their neighbours' counts and shares take in part of that weight.", "These states are calculated without spin–orbit coupling, which would split Sn 5p and Ta 5d.", "The remaining notes are on the crystal's structure and ground state.", "r²SCAN puts the magnetic metals Cr, Fe and Co too low in energy beside many of their compounds, so one that has been made can seem unstable, most of all where that element is among its competing phases. r²SCAN puts grey tin, the reference for Sn, about 0.1 eV per atom too far below white tin, the metal (against the real difference in Mehl et al., arXiv:2010.07168). So a metal's formation energy can be about 0.1 eV too high for each Sn atom, as our fit to measured intermetallics also finds, with a wide scatter. That changes its energy above the hull only where elemental Sn is a competing phase.", "r²SCAN can give a metal moments that are too large, or that the real one lacks, and can choose the wrong order."], "caution": "The crystal's structure or ground state is in some doubt; see the notes after the results.", "structure": {"cell": {"a": 6.17}, "sites": [["Fe", "8c", 0.25, 0.25, 0.25], ["Ta", "4a", 0, 0, 0], ["Sn", "4b", 0.5, 0.5, 0.5]], "relaxed_in": "r²SCAN", "starting_structure": "a calculated one from the Alexandria database"}, "values": {"filled_shells": {"Fe 3d": {"electrons_per_atom": 6.9, "centre_eV": -2.24, "lower_mark_eV": -4.1, "upper_mark_eV": -0.8}, "Ta 5d": {"electrons_per_atom": 4.1, "centre_eV": -2.93, "lower_mark_eV": -6.0, "upper_mark_eV": -1.2}, "Sn 5s": {"electrons_per_atom": 1.3, "centre_eV": -9.29, "lower_mark_eV": -10.5, "upper_mark_eV": -5.7}, "Sn 5p": {"electrons_per_atom": 3.1, "centre_eV": -4.47, "lower_mark_eV": -6.5, "upper_mark_eV": -1.9}}, "states_at_the_fermi_level_per_eV_per_atom": 0.31, "mean_states_per_eV_per_atom_in_ranges_from_the_fermi_level": {"−1.5 to 0 eV": 0.88, "−0.3 to 0 eV": 0.43, "0 to 0.3 eV": 0.37, "0 to 1.5 eV": 0.5}, "shares_at_the_fermi_level_percent": {"Fe 3d": 68, "Ta 5d": 13, "Sn 5p": 8, "Sn 5s": 1, "the rest": 9}, "states_at_the_fermi_level_per_eV_per_atom_of_its_element": {"Fe 3d": 0.43, "Ta 5d": 0.17, "Sn 5s": 0.008, "Sn 5p": 0.1}}, "ground_state": {"method": "r²SCAN", "program": "our DFT code", "energy_above_hull_meV_per_atom": 51, "magnetic_order": "antiferromagnetic"}, "notes_on_the_results": {"notes": ["Within 1.5 eV of the Fermi level the density of states, per eV and atom and averaged over about 0.1 eV, is highest (1.70) at the lower end of that range. Within 1.5 eV of the Fermi level it is lowest (0.31) at the Fermi level.", "The remaining notes are on the crystal's structure and ground state.", "In its magnetic order, a distortion strains the crystal by up to 1.9%, which is averaged out in the structure that is given."]}, "run_times": {"this_property": ["Our DFT code, r²SCAN single point with density of states (8 atoms, 384 k-points, 2,475-point k-mesh for the density of states, spin-polarised): 22 s on 16 vCPUs (AMD EPYC)."]}}